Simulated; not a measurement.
{"formula": "Tl5ICl8", "space_group": "I-4", "property": "relaxed structure and formation energy", "method": {"name": "r²SCAN+rVV10", "program": "our DFT code"}, "notes": ["A learned potential took the relaxation's first steps, and DFT finished it. No distortion of lower symmetry was looked for, except any that an order of spins or orbitals brings, so the crystal may be unstable against one.", "The values with spin–orbit coupling rest on a further run, with no atom moved. All the others leave it out. In our tests on six compounds, our DFT code and VASP differed by 0.01 eV per atom on average in the coupling's effect on the formation energy.", "The hull is built from a list of measured and predicted phases of these elements, in the same method. Most of those were relaxed by a learned potential and then loosely by DFT, which in a few left the potential's cell as it was.", "Without spin–orbit coupling, which lowers free atoms of Tl, Pb, Bi and Po, the cohesive energy is too high.", "A label such as Tl1 counts that element's sites, in the structure's order.", "The formation energy is relative to hcp Tl, solid I₂ and Cl₂ molecules.", "Our list of phases has no other structure of this formula, so none was compared.", "The gap of a halide in r²SCAN+rVV10 is typically 25 to 35% too narrow, by our tests.", "With spin–orbit coupling a gap in r²SCAN+rVV10 is usually too narrow, so it needn't be nearer the real one than the gap without."], "structure": {"cell": {"a": 9.084, "c": 10.107}, "sites": [["Tl", "2a", 0, 0, 0], ["Tl", "8g", 0.102, 0.2621, 0.6032], ["I", "2c", 0, 0.5, 0.25], ["Cl", "8g", 0.0604, 0.2283, 0.2551], ["Cl", "8g", 0.0741, 0.3108, 0.8973]], "relaxed_in": "r²SCAN+rVV10", "before_relaxation": {"source": "a calculated one from the Alexandria database", "space_group": "I-4", "cell": {"a": 9.443, "c": 10.721}, "sites": [["Tl", "2a", 0, 0, 0], ["Tl", "8g", 0.095, 0.272, 0.6125], ["I", "2c", 0, 0.5, 0.25], ["Cl", "8g", 0.0544, 0.2369, 0.257], ["Cl", "8g", 0.07, 0.3058, 0.8929]]}}, "values": {"formation_energy_eV_per_atom": -0.968, "energy_above_hull_meV_per_atom": 77, "cohesive_energy_eV_per_atom": 2.66, "band_gap_eV": 1.53, "gap_is_direct": true, "least_direct_gap_eV": 1.53, "density_g_per_cm3": 5.7, "volume_Å3_per_atom": 29.79, "magnetic_order": "none", "formation_energy_with_spin_orbit_eV_per_atom": -0.908, "band_gap_with_spin_orbit_eV": 1.41, "least_direct_gap_with_spin_orbit_eV": 1.41, "dimensions_of_bonding": 3, "is_polar": false, "nearest_neighbours_Å": {"I–Cl": 2.53, "Tl–Cl": 2.94}, "neighbours": {"Tl1": "8 Cl (4 at 3.08 and 4 at 3.35 Å) [TlCl₈ triangular dodecahedron]", "Tl2": "6 Cl (3 at 2.94 to 3.03 and 3 at 3.43 to 3.55 Å) [1 more Cl at 3.66 Å]", "I": "4 Cl at 2.53 Å [ICl₄ square]", "Cl1": "1 I at 2.53 Å and 4 Tl at 3.35 to 3.55 Å", "Cl2": "4 Tl at 2.94 to 3.08 Å"}, "lowest_mixture_of_other_formulas": [{"formula": "Tl2Cl3", "space_group": "Pnma", "share_of_atoms": 0.833, "formation_energy_eV_per_atom": -1.147, "structure_is_from": "the Materials Project"}, {"formula": "TlCl3", "space_group": "C2/m", "share_of_atoms": 0.095, "formation_energy_eV_per_atom": -0.939, "structure_is_from": "the Materials Project"}, {"formula": "I2", "share_of_atoms": 0.071}], "energy_above_that_mixture_meV_per_atom": 77}, "notes_on_the_results": {"notes": ["Through its 8 Cl, Tl1 shares edges with 8 Tl, and corners with 8 Tl and 4 I. Through its 6 Cl, Tl2 shares edges with 5 Tl and 1 I, and corners with 8 Tl (Tl–Cl–Tl 73 to 162°) and 1 I. Through its 4 Cl, I shares edges with 4 Tl, and corners with 8 Tl.", "The relaxed crystal is itself among the listed phases, one from Alexandria.", "No moments survive from a start with parallel spins.", "The band gap is direct, at the zone-boundary point k = (0.5, 0.5, 0). Here k is in the reciprocal axes of the conventional cell."], "on_the_method": {"known_error": "On compounds with a large volume per atom in our tests, it missed measured formation enthalpies by 0.06 eV per atom and volumes by 1.7% on average. Its competing phases and elements may have used any of our builds. Put on one zero, their energies agreed within 0.13 meV per atom in nine of ten, but about one magnetic run in fifty ended in another state."}}, "run_times": {"relaxation_and_ground_state": ["The learned potential PET-MAD, first guess at the structure, which DFT may not use (14 atoms): 14 s on 4 vCPUs (AMD EPYC).", "Our DFT code, r²SCAN+rVV10 single point, 2 runs (14 atoms): 12 s (16 k-points) and 30 s (3×3×3 k-mesh, spin-polarised) on 4 vCPUs (Intel Xeon).", "Our DFT code, r²SCAN+rVV10 relaxation, 2 runs (14 atoms): 10 s (96 k-points, 2 steps) and 13 s (3×3×3 k-mesh, 8 steps) on 16 vCPUs (Intel Xeon).", "Our DFT code, r²SCAN+rVV10 single point with band energies, 2 runs (14 atoms, 3×3×3 k-mesh): 10 s (bands at 31 k-points) and 14 s (bands at 44 k-points) on 16 vCPUs (Intel Xeon).", "Our DFT code, r²SCAN+rVV10 single point with band energies (14 atoms, 3×3×3 k-mesh, bands at 15 k-points): 25 s on 4 vCPUs (Intel Xeon).", "Our DFT code, r²SCAN+rVV10+SOC single point with band energies, 2 runs (14 atoms, 16 k-points): 17 s (with a search for the band edges over many further k-points) and 19 s (bands at 9 k-points) on 16 vCPUs (Intel Xeon).", "Together these used 28 vCPU-minutes."]}}